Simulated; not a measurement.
{"formula": "C12H18Dy2N2NiO20", "space_group": "P-1", "property": "surface energy and band edges", "of": {"face": "(1 1 1)", "terminations": ["H (out of H2O4), with H at 0.89 Å, CH (out of C3H) at 1.04 Å, HO (out of H2O4) at 1.30 Å, N (out of ON) at 1.60 Å, C at 1.79 Å, CH at 1.99 Å, H at 2.48 Å, 2 O (out of 3 O) at 2.65 Å, 2 O at 2.86 Å, H at 3.08 Å, NiC2H2 (out of NiC2H4) at 3.39 Å and H at 3.63 Å beneath it as cut", "2 H (out of NiC2H4), with O (out of 3 O) at 0.53 Å, O (out of ON) at 1.71 Å, HO3 (out of H2O4) at 1.89 Å, 2 C (out of C3H) at 2.15 Å, 2 Dy at 2.54 Å, H at 2.71 Å, C3H at 2.90 Å, HO4 (out of H2O4) at 3.15 Å and ON at 3.40 Å beneath it as cut"]}, "method": {"name": "r²SCAN+U+rVV10 (U = 2.4 eV on Ni) on a slab", "program": "our DFT code"}, "notes": ["The cut isn't flat, but goes round some atoms.", "The cut breaks 2.8 Dy–O (2.25 to 2.46 Å) bonds per nm², besides 3.7 H···O (1.73 to 2.30 Å) hydrogen bonds, for the two new faces together.", "The slab's two sides differ, so its energy and stress are their means, and any pair of numbers is in the order of the terminations.", "With a U, the d or f electrons at a face may have several states, and no other was sought.", "The slab is bare and stoichiometric. A learned potential (PET-OMat) chose its cut.", "The remaining notes are on the crystal's structure and ground state.", "Dy is calculated as trivalent, with its 4f electrons held in the core, so their moment and levels are left out. Its PAW file is pslibrary's, regenerated with an added f projector that was set by agreement with VASP.", "In our tests on oxides of divalent Mn or Ni, the gap in r²SCAN with a U was mostly too narrow, by up to 1.8 eV.", "r²SCAN+U+rVV10 can choose the wrong magnetic order, or give one to a crystal that really has none."], "caution": "Some of these results are doubtful; see the notes after them.", "structure": {"cell": {"a": 7.282, "b": 8.289, "c": 9.703, "alpha": 80.05, "beta": 84.28, "gamma": 84.54}, "sites": [["N", "2i", 0.098, 0.056, 0.1779], ["H", "2i", 0.0102, 0.9843, 0.3949], ["H", "2i", 0.1184, 0.1764, 0.1725], ["H", "2i", 0.1508, 0.8851, 0.7057], ["H", "2i", 0.1597, 0.3556, 0.3186], ["H", "2i", 0.2505, 0.2496, 0.4478], ["H", "2i", 0.2728, 0.8717, 0.2942], ["H", "2i", 0.3829, 0.0446, 0.2074], ["H", "2i", 0.3837, 0.7183, 0.8788], ["H", "2i", 0.4567, 0.3213, 0.2404], ["Dy", "2i", 0.3131, 0.4017, 0.7894], ["Ni", "1a", 0, 0, 0], ["C", "2i", 0.0453, 0.9881, 0.708], ["C", "2i", 0.0584, 0.4614, 0.0612], ["C", "2i", 0.139, 0.1348, 0.7316], ["C", "2i", 0.2784, 0.9623, 0.1977], ["C", "2i", 0.348, 0.8676, 0.0807], ["C", "2i", 0.4083, 0.5474, 0.4757], ["O", "2i", 0.0204, 0.5446, 0.8164], ["O", "2i", 0.106, 0.1828, 0.8504], ["O", "2i", 0.2202, 0.4078, 0.0299], ["O", "2i", 0.2474, 0.8622, -0.0169], ["O", "2i", 0.2486, 0.2073, 0.6388], ["O", "2i", 0.2575, 0.271, 0.3455], ["O", "2i", 0.2745, 0.5533, 0.5665], ["O", "2i", 0.4102, 0.6109, 0.3484], ["O", "2i", 0.4247, 0.6458, 0.8104], ["O", "2i", 0.5077, 0.7963, 0.086]], "relaxed_in": "r²SCAN+U+rVV10 (U = 2.4 eV on Ni)", "starting_structure": "a measured one from the Crystallography Open Database", "slab": {"atoms": 165, "thickness_A": 15.8, "surface_cell": {"a": 10.5, "b": 11.54, "gamma": 63.5}}}, "values": {"mean_surface_energy_J_per_m2": null, "ionisation_energy_eV": null, "electron_affinity_eV": null}, "ground_state": {"method": "r²SCAN+U+rVV10", "program": "our DFT code", "energy_above_hull_meV_per_atom": 108, "magnetic_order_without_4f_moments": "ferromagnetic", "kind_of_order_is_decided_in_this_method": false}, "notes_on_the_results": {"notes": ["As cut, the slab seems to have an electric field inside, from a polar cut or from charge that passes between its sides, and it wasn't relaxed. Another termination of this face needn't have one. Such a field tilts a slab's levels, and makes its energy depend on its thickness. So its figures are unreliable, and none is given as a value.", "The remaining notes are on the crystal's structure and ground state.", "The magnetic order is undecided, since the lowest states are too close to rank with confidence. The spins lie 7.3 Å or more apart and hardly couple, so they would be paramagnetic at all but the lowest temperatures."], "on_the_method": {"known_error": "None applies, since it gives no value."}}, "run_times": {"this_property": ["The learned potential PET-OMat, first guess at the structure, which DFT may not use (55 atoms): 27 s on 4 vCPUs (AMD EPYC).", "The learned potential PET-OMat, screening and relaxations of candidate slabs, 6 runs: from 9 s (at most 96 atoms) to 26 min (at most 200 atoms, 13 faces) on 16 vCPUs (AMD EPYC), summing to 44 min.", "Our DFT code, r²SCAN+U+rVV10 relaxation in a fixed cell (110 atoms, 4 k-points, spin-polarised, cell with vacuum, 17 steps): 4.2 min on 16 vCPUs (AMD EPYC).", "Our DFT code, r²SCAN+U+rVV10 single point, 9 runs (spin-polarised): from 12 s (55 atoms, 24 k-points) to 44 min (165 atoms, 30 k-points, cell with vacuum) on 16 vCPUs, summing to 1.7 h.", "Our DFT code, r²SCAN+U+rVV10 single point (165 atoms, 4 k-points, spin-polarised, cell with vacuum): 9.1 min on 32 vCPUs (Intel Xeon).", "Our DFT code, r²SCAN+U+rVV10 single point with band energies, 2 runs (55 atoms, bands at 1 k-point, spin-polarised): 13 s (12 k-points) and 22 s (18 k-points) on 16 vCPUs.", "Our DFT code, HSE06 single point with band energies (55 atoms, 12 k-points, bands at 3 k-points, spin-polarised): 12 min on 16 vCPUs (AMD EPYC).", "Together these used 48 vCPU-hours.", "These runs were for 3 cuts of its faces together."]}}